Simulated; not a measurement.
{"formula": "Cs2KSbCl6", "space_group": "P2_1/c", "property": "electric field gradients and quadrupole couplings", "method": {"name": "r²SCAN+rVV10", "program": "dft", "known_error": "In our tests on 74 crystals, 83 quadrupole couplings of various elements lay typically 10% from the measured ones, and within 25% four times in five, though small ones can be far off."}, "notes": ["The gradients are for atoms at rest. Vzz is the tensor's principal value of largest size. A coupling is the size of eQVzz/h, for the isotope's tabulated quadrupole moment Q (Stone, IAEA, INDC(NDS)-0833, 2021). A site's number counts its element's sites in the structure's order.", "Spin–orbit coupling is left out, which can move the gradients at and beside Sb. In our tests it moved some heavy elements' by next to nothing, and Bi's in Bi₂Se₃ by over half.", "The remaining notes are on the crystal's structure and ground state.", "The gap of a halide in r²SCAN+rVV10 is typically 25 to 35% too narrow, by our tests.", "With spin–orbit coupling a gap in r²SCAN+rVV10 is usually too narrow, so it needn't be nearer the real one than the gap without."], "caution": "Some of these results are doubtful; see the notes after them.", "structure": {"cell": {"a": 7.681, "b": 7.917, "c": 13.543, "beta": 124.64}, "sites": [["Cs", "4e", 0.2652, 0.0524, 0.7508], ["K", "2a", 0, 0, 0], ["Sb", "2d", 0.5, 0, 0.5], ["Cl", "4e", 0.2067, 0.005, 0.2655], ["Cl", "4e", 0.2488, 0.6875, 0.0314], ["Cl", "4e", 0.3441, 0.2205, 0.0298]], "relaxed_in": "r²SCAN+rVV10", "starting_structure": "a calculated one from the Alexandria database"}, "values": {"sites": {"Cs": {"Vzz_1e21_V_per_m2": 3.07, "asymmetry": 0.69, "isotope": "133Cs", "quadrupole_coupling_size_MHz": 0.255, "highest_NQR_line_MHz": 0.052}, "K": {"Vzz_1e21_V_per_m2": -0.27, "asymmetry": 0.25, "isotope": "39K", "quadrupole_coupling_size_MHz": 0.396, "highest_NQR_line_MHz": 0.2}, "Sb": {"Vzz_1e21_V_per_m2": -0.33, "asymmetry": 0.82, "isotope": "121Sb", "quadrupole_coupling_size_MHz": 4.38, "highest_NQR_line_MHz": 1.19}, "Cl1": {"Vzz_1e21_V_per_m2": 9.7, "asymmetry": 0.04, "Vzz_axis": "towards a neighbouring Sb", "isotope": "35Cl", "quadrupole_coupling_size_MHz": 19.2, "highest_NQR_line_MHz": 9.59}, "Cl2": {"Vzz_1e21_V_per_m2": 9.71, "asymmetry": 0.1, "Vzz_axis": "towards a neighbouring Sb", "isotope": "35Cl", "quadrupole_coupling_size_MHz": 19.2, "highest_NQR_line_MHz": 9.61}, "Cl3": {"Vzz_1e21_V_per_m2": 9.87, "asymmetry": 0.11, "Vzz_axis": "towards a neighbouring Sb", "isotope": "35Cl", "quadrupole_coupling_size_MHz": 19.5, "highest_NQR_line_MHz": 9.76}}}, "ground_state": {"method": "r²SCAN+rVV10", "program": "dft", "energy_above_hull_meV_per_atom": 14, "magnetic_order": "none"}, "notes_on_the_results": {"notes": ["By Löwdin's projections, Cl1's p orbital along the axis of Vzz holds 1.72 electrons, and the two across it 1.90 each on average; Cl2's p orbital along the axis of Vzz holds 1.72 electrons, and the two across it 1.90 each on average; Cl3's p orbital along the axis of Vzz holds 1.71 electrons, and the two across it 1.90 each on average. These counts move charge from anions to cations, so they compare only between sites with like neighbours, and to about 0.03 electron. In our tests an imbalance of under 0.2 electron followed the gradient poorly.", "Where the asymmetry is near 1, Vzz's sign and axis say little."]}, "run_times": {"this_property": ["r²SCAN+rVV10 single point with electric field gradients (20 atoms, 60 k-points): 17 s on 16 vCPUs (Intel Xeon).", "r²SCAN+rVV10 single point (20 atoms, 60 k-points): 16 s on 16 vCPUs (AMD EPYC).", "Together these used 8.8 vCPU-minutes."]}}